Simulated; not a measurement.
{"formula": "CuSbS2", "space_group": "Pnma", "property": "point defect", "of": {"defect": "Cu vacancy"}, "method": {"name": "HSE06 supercell at one k-point, with the atoms held where r²SCAN+rVV10 left them after a search in PBEsol, and corrected for its size", "program": "VASP 6.6.1, with our DFT code for the band gap and the permittivities, and pydefect 0.10.1 for the correction", "known_error": "This sort of defect wasn't checked systematically, but donors' levels deeper than 0.1 eV were 0.3 eV from measured ones on average, and anion vacancies' 0.5 eV."}, "notes": ["Charges from +1 to −1 were calculated, in a supercell of 64 atoms whose images lie 9.7 Å apart. There, at one mean-value k-point, away from Γ, VASP relaxed six defect structures with PBEsol, and then, with r²SCAN+rVV10, the best at each charge that the defect held. A relaxation stops, often at its first step in the second functional, once it is predicted to gain under 4 meV more in the first or 8 meV in the second, and that gain is counted. One that runs out of steps may have up to 50 meV left. The size correction (after Kumagai and Oba) uses a static permittivity of 15 to 38 by axis.", "The remaining notes are on the crystal's structure and ground state.", "r²SCAN+rVV10 puts Cu's and Ag's filled d levels too high, so such a compound's gap is typically 0.6 to 1.1 eV too narrow, and can close."], "caution": "Some of these results are doubtful; see the notes after them.", "structure": {"cell": {"a": 6.045, "b": 3.772, "c": 14.41}, "sites": [["Cu", "4c", 0.2458, 0.25, 0.1736], ["Sb", "4c", 0.2738, 0.25, 0.9364], ["S", "4c", 0.1216, 0.25, 0.3224], ["S", "4c", 0.378, 0.25, 0.5986]], "relaxed_in": "r²SCAN+rVV10", "starting_structure": "a measured one from the Crystallography Open Database"}, "values": {"host_band_gap_eV": 1.62, "stable_charges": [0, -1], "further_charges_may_be_stable": true, "transition_levels": [{"charges": "0/-1", "above_valence_band_eV": null, "below_conduction_band_eV": null}]}, "ground_state": {"method": "r²SCAN+rVV10", "program": "our DFT code", "energy_above_hull_meV_per_atom": 2, "magnetic_order": "none"}, "notes_on_the_results": {"notes": ["VASP then ran HSE06 on two of the defect's structures and on the perfect cell, with the atoms held. Those are the states that were stable in r²SCAN or might become so, and the hybrid hasn't tested any other charge. The valence-band top is the perfect cell's highest level, moved by r²SCAN's step from its k-point to the true top, and the gap of 1.6 eV is HSE06's by our DFT code. These values leave out spin–orbit coupling, which hardly changes the ground state's gap.", "As the Fermi level rises through the gap, the defect's charge goes from 0 to −1. (0/−1) isn't settled: at a charge of 0, no state was found that holds its hole, but with a calculated band mass of 4.8 free-electron masses that would be bound too tightly for a hydrogen-like model. It isn't known whether the defect can turn positive.", "Counting from the valence-band top, the study from r²SCAN+rVV10's energies, in the same gap, has (0/−1) not settled.", "At a charge of −1, its 4 nearest S (at first 2.27 to 2.30 Å away) move by under 0.05 Å on average.", "In HSE06 some of the charge is in a band at a charge of 0, so that state is left out.", "These further numbers aren't settled. A state at a charge of 0 isn't counted, since some of the charge is in a band. If it is counted, then by HSE06's own states, at 0 and −1, (0/−1) lies 0.05 eV above the valence-band top. The energy of so spread a hole depends on the cell. At its one k-point, the perfect crystal's highest filled level lies 0.14 eV below the valence-band top, and the hole gains up to 0.10 eV by exchange with itself.", "The remaining notes are on the crystal's structure and ground state.", "Learned potentials relaxed some other structures of this formula and put them higher, and DFT didn't calculate them, so one may still be lower."]}, "run_times": {"this_property": ["Our DFT code, r²SCAN single point, 2 runs (16 atoms): 13 s (30 k-points) and 25 s (120 k-points) on 4 vCPUs (Intel Xeon).", "Our DFT code, r²SCAN single point with band energies (16 atoms, 30 k-points, bands at 56 k-points): 8 s on 16 vCPUs (AMD EPYC).", "Our DFT code, r²SCAN single point with band energies, 5 runs (16 atoms): from 12 s (30 k-points, bands at 15 k-points) to 23 s (30 k-points, bands at 29 k-points) on 4 vCPUs, summing to 89 s.", "Our DFT code, HSE06 single point with band energies (16 atoms, 64 k-points, bands at 4 k-points): 4.4 min on 16 vCPUs (AMD EPYC).", "Our DFT code, r²SCAN DFPT Γ-point phonons, permittivity and Born charges with their ground state (16 atoms, 80 k-points, further k-points of its own for the field's response): 1.9 min on 16 vCPUs (AMD EPYC).", "pydefect, finite-size charge corrections, 6 runs: 2 to 3 s each on 4 vCPUs, summing to 14 s.", "Its runs, timed or not, include those on the perfect crystal, and the semilocal search for the defect's structures."]}}